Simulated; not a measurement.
{"formula": "Ba4Ga(CN2)N3", "space_group": "P2_1/c", "property": "relaxed structure and formation energy", "method": {"name": "r²SCAN", "program": "dft", "known_error": "On compounds other than oxides and halides in our tests, it missed measured formation enthalpies by 0.06 eV per atom and volumes by 1.6% on average. Its competing phases and elements may have used any of our builds. Put on one zero, their energies agreed within 0.13 meV per atom in nine of ten, but about one magnetic run in fifty ended in another state."}, "notes": ["A learned potential took the relaxation's first steps, and DFT finished it. No distortion of lower symmetry was looked for, except any that an order of spins or orbitals brings, so the crystal may be unstable against one.", "The hull is built from a list of measured and predicted phases of these elements, in the same method. Most of those were relaxed by a learned potential and then loosely by DFT, which in a few left the potential's cell as it was.", "A label such as Ba1 counts that element's sites, in the structure's order.", "The formation energy is relative to bcc Ba, α-Ga, graphite and N₂ molecules.", "Our list of phases has no other structure of this formula, so none was compared.", "The gap in r²SCAN is typically 20 to 30% too narrow, by our tests."], "structure": {"cell": {"a": 14.067, "b": 7.936, "c": 7.853, "beta": 98.07}, "sites": [["Ba", "4e", 0.0362, 0.2512, 0.4946], ["Ba", "4e", 0.172, 0.5539, 0.782], ["Ba", "4e", 0.3308, 0.1645, 0.6602], ["Ba", "4e", 0.3595, 0.6781, 0.5155], ["Ga", "4e", 0.1493, 0.5209, 0.29], ["C", "4e", 0.4495, 0.0477, 0.298], ["N", "4e", 0.0143, 0.5202, 0.2675], ["N", "4e", 0.2209, 0.6474, 0.1454], ["N", "4e", 0.2231, 0.1317, 0.9455], ["N", "4e", 0.3765, 0.5017, 0.8534], ["N", "4e", 0.4836, 0.6015, 0.2712]], "relaxed_in": "r²SCAN", "before_relaxation": {"source": "a guess, made by putting other elements into another crystal's structure, and relaxing or resizing it with learned potentials", "space_group": "P2_1/c", "cell": {"a": 14.064, "b": 7.922, "c": 7.901, "beta": 97.73}, "sites": [["Ba", "4e", 0.0337, 0.2488, 0.4938], ["Ba", "4e", 0.1733, 0.5517, 0.7784], ["Ba", "4e", 0.3281, 0.1644, 0.6581], ["Ba", "4e", 0.3597, 0.6771, 0.5114], ["Ga", "4e", 0.1478, 0.5211, 0.2909], ["C", "4e", 0.4504, 0.0478, 0.2983], ["N", "4e", 0.0127, 0.5153, 0.2668], ["N", "4e", 0.2197, 0.6467, 0.146], ["N", "4e", 0.2212, 0.1314, 0.9463], ["N", "4e", 0.3761, 0.5009, 0.8496], ["N", "4e", 0.48, 0.6006, 0.2644]]}}, "values": {"formation_energy_eV_per_atom": -0.814, "energy_above_hull_meV_per_atom": 0, "cohesive_energy_eV_per_atom": 4.68, "band_gap_eV": 1.88, "gap_is_direct": false, "least_direct_gap_eV": 1.91, "density_g_per_cm3": 5.36, "volume_Å3_per_atom": 19.73, "magnetic_order": "none", "dimensions_of_bonding": 3, "is_polar": false, "nearest_neighbours_Å": {"C–N": 1.23, "Ga–N": 1.88, "Ba–N": 2.65}, "neighbours": {"Ba1": "6 N (5 at 2.77 to 3.08 and 1 at 3.72 Å), 4 Ga at 3.23 to 3.77 Å and 3 Ba (1 at 3.63, 1 at 3.65 and 1 at 3.73 Å) [2 more N at 4.16 to 4.21 Å]", "Ba2": "6 N (5 at 2.66 to 3.19 and 1 at 3.62 Å), 1 Ga at 3.39 Å and 5 Ba at 3.63 to 3.73 Å [1 more N at 4.04 Å]", "Ba3 and Ba4": "7 N at 2.65 to 3.27 Å and 1 C at 2.94 to 2.99 Å [more N from 3.40 Å]", "Ga": "3 N (1 at 1.88, 1 at 1.91 and 1 at 1.92 Å) [GaN₃ trigonal plane]", "C": "2 N at 1.23 Å (174° apart) and 2 Ba at 2.94 and 2.99 Å", "N1": "1 Ga at 1.88 Å and 5 Ba (1 at 2.66, 3 at 2.77 and 1 at 3.08 Å)", "N2 and N3": "1 Ga at 1.91 to 1.92 Å and 6 Ba (5 at 2.65 to 3.27 and 1 at 3.62 to 3.72 Å)", "N4": "1 C at 1.23 Å and 5 Ba at 2.87 to 3.10 Å", "N5": "1 C at 1.23 Å and 4 Ba at 2.83 to 3.19 Å"}, "lowest_mixture_of_other_formulas": [{"formula": "Ba3GaN3", "space_group": "P6_3/m", "share_of_atoms": 0.636, "formation_energy_eV_per_atom": -0.697, "structure_is_from": "the Materials Project"}, {"formula": "BaCN2", "space_group": "I4/mcm", "share_of_atoms": 0.364, "formation_energy_eV_per_atom": -0.941, "structure_is_from": "our own calculations"}], "energy_above_that_mixture_meV_per_atom": -29}, "notes_on_the_results": {"notes": ["Through its 6 to 7 N, each Ba shares faces with 0 to 6 Ba, edges with 1 to 8 Ba and 0 to 2 Ga, and corners with 8 to 11 Ba and 1 to 5 Ga. Through its 3 N, Ga shares edges with 4 Ba, and corners with 9 Ba. That count leaves out C.", "The relaxed crystal is itself among the listed phases, one built by analogy with a form of Sr₄GaCN₅.", "No moments survive from a start with parallel spins.", "The band gap is indirect, from the zone-boundary point k = (0.5, 0, 0) to a point near k = (0.04, 0.15, −0.04). At their nearest, the two edges' k-points lie 0.24 Å⁻¹ apart. The least direct gap lies at a point near k = (0, 0.09, 0). Here k is in the reciprocal axes of the conventional cell."]}, "run_times": {"relaxation_and_ground_state": ["The learned potential PET-MAD, first guess at the structure, which DFT may not use (44 atoms): 13 s on 4 vCPUs (AMD EPYC).", "r²SCAN single point, 2 runs (44 atoms): 16 s (12 k-points, spin-polarised) and 20 s (48 k-points) on 16 vCPUs (AMD EPYC).", "r²SCAN relaxation (44 atoms, 12 k-points, 8 steps): 20 s on 16 vCPUs (AMD EPYC).", "r²SCAN single point with band energies, 3 runs (44 atoms, 12 k-points): from 12 s (bands at 8 k-points) to 44 s (bands at 59 k-points) on 16 vCPUs (AMD EPYC), summing to 73 s.", "Together these used 35 vCPU-minutes."]}}